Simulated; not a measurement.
{"formula": "Au14ZnGa", "space_group": "Cmmm", "property": "electric field gradients and quadrupole couplings", "method": {"name": "r²SCAN", "program": "dft", "known_error": "These runs use's own PAW data, which differ from the ground state's."}, "notes": ["The gradients are for atoms at rest. Vzz is the tensor's principal value of largest size. A coupling is the size of eQVzz/h, for the isotope's tabulated quadrupole moment Q (Stone, IAEA, INDC(NDS)-0833, 2021). A site's number counts its element's sites in the structure's order.", "Spin–orbit coupling is left out, which can move the gradients at and beside Au. In our tests it moved some heavy elements' by next to nothing, and Bi's in Bi₂Se₃ by over half."], "caution": "Some of these results are doubtful; see the notes after them.", "values": {"sites": {"Au1": {"Vzz_1e21_V_per_m2": 2.41, "asymmetry": 0.56, "Vzz_axis": "along c", "isotope": "197Au", "quadrupole_coupling_size_MHz": 31.9, "highest_NQR_line_MHz": 16.8}, "Au2": {"Vzz_1e21_V_per_m2": -1.89, "asymmetry": 0.25, "Vzz_axis": "along b", "isotope": "197Au", "quadrupole_coupling_size_MHz": 25.1, "highest_NQR_line_MHz": 12.7}, "Au3": {"Vzz_1e21_V_per_m2": -1.64, "asymmetry": 0.59, "Vzz_axis": "at 26° to its shortest bond (to Au)", "isotope": "197Au", "quadrupole_coupling_size_MHz": 21.7, "highest_NQR_line_MHz": 11.5}, "Au4": {"Vzz_1e21_V_per_m2": -10.7, "asymmetry": 0.2, "Vzz_axis": "along c", "isotope": "197Au", "quadrupole_coupling_size_MHz": 142, "highest_NQR_line_MHz": 71.4}, "Au5": {"Vzz_1e21_V_per_m2": -5.18, "asymmetry": 0.21, "Vzz_axis": "along a", "isotope": "197Au", "quadrupole_coupling_size_MHz": 68.5, "highest_NQR_line_MHz": 34.5}, "Au6": {"Vzz_1e21_V_per_m2": -6.43, "asymmetry": 0.11, "Vzz_axis": "along b", "isotope": "197Au", "quadrupole_coupling_size_MHz": 85.0, "highest_NQR_line_MHz": 42.6}, "Zn": {"Vzz_1e21_V_per_m2": -0.61, "asymmetry": 0.45, "isotope": "67Zn", "quadrupole_coupling_size_MHz": 1.8, "highest_NQR_line_MHz": 0.52}, "Ga": {"Vzz_1e21_V_per_m2": 0.88, "asymmetry": 0.04, "isotope": "69Ga", "quadrupole_coupling_size_MHz": 3.62, "highest_NQR_line_MHz": 1.81}}}, "structure": {"cell": {"a": 8.099, "b": 8.311, "c": 8.181}, "sites": [["Au", "2a", 0, 0, 0], ["Au", "2b", 0.5, 0, 0], ["Au", "4e", 0.25, 0.25, 0], ["Au", "4f", 0.25, 0.25, 0.5], ["Au", "8n", 0, 0.2527, 0.255], ["Au", "8o", 0.249, 0, 0.2595], ["Zn", "2c", 0.5, 0, 0.5], ["Ga", "2d", 0, 0, 0.5]], "relaxed_in": "r²SCAN", "starting_structure": "a calculated one from the Alexandria database"}, "ground_state": {"method": "r²SCAN", "program": "dft", "energy_above_hull_meV_per_atom": 26, "magnetic_order": "none"}, "notes_on_the_results": {"notes": ["At Au1, a coarser mesh of k-points changes the gradient by 14%.", "At Au2, a coarser mesh of k-points changes the gradient by 5%.", "At Au3, a coarser mesh of k-points changes the gradient by 8%.", "By Löwdin's projections in the DFT code, Au4's d orbitals hold 9.74 electrons, and dxy + dx²−y² − (dxz + dyz)/2 − dz² is −0.01, with z along the axis of Vzz; Au5's d orbitals hold 9.76 electrons, and dxy + dx²−y² − (dxz + dyz)/2 − dz² is 0.00, with z along the axis of Vzz; Au6's d orbitals hold 9.75 electrons, and dxy + dx²−y² − (dxz + dyz)/2 − dz² is −0.01, with z along the axis of Vzz. These counts move charge from anions to cations, so they compare only between sites with like neighbours, and to about 0.03 electron. A positive imbalance makes Vzz more positive, but uneven p orbitals, which aren't counted, often outweigh it.", "The gradient at Au1, Au2, Au3, Au4, Au5 and Au6 is less sure than the known error says. Those of linear gold(I) were 11 to 38% too small, and those of square-planar gold(III) up to 1.9 mm/s off, most of all where the measured one is near zero.", "At Zn and Ga, a coarser mesh of k-points may change the gradient by up to a quarter, or by 0.04 × 10²¹ V/m² where it is small.", "The remaining notes are on the crystal's structure and ground state.", "The crystal's relaxation began in space group Amm2 with 16 atoms in the primitive cell, and ended within 0.03 Å of the higher symmetry of space group Cmmm."]}, "run_times": {"this_property": ["r²SCAN single point with electric field gradients (16 atoms, 720 k-points): 4.8 min on 4 vCPUs (Intel Xeon).", "r²SCAN single point with electric field gradients on a coarser k-mesh as a check (16 atoms, 360 k-points): 2.2 min on 4 vCPUs (Intel Xeon).", "r²SCAN single point (16 atoms, 810 k-points): 2.1 min on 16 vCPUs (Intel Xeon).", "Together these used 62 vCPU-minutes."]}}